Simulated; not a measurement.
{"film": "amorphous In₂O₃", "gas": "HCl", "bond": "In–O", "reaction": "In–O + HCl → In–Cl + H–O", "method": "Plane-wave PAW DFT in VASP 6.6.1, at Γ, in fixed periodic cells with one molecule and no spin. The learned potential PET-MAD, with D3(BJ), proposed paths from each bond's roomiest sides, chose the bonds that DFT repeats, and chose the optimiser's steps. r²SCAN+rVV10 converged every minimum and saddle on its own forces at 400 eV, and relaxed down both sides of each saddle. Vibrations, and the energies that an outcome or a doubt quotes, are also at those settings. The other energies are single points at those structures, at 600 eV and with harder PAW datasets for most non-metals, in r²SCAN+rVV10, r²SCAN, rev-vdW-DF2 and PBE0-D3(BJ), of which the last three may prefer other structures. The top and the products were also tried as a triplet and with opposed spins, in r²SCAN+rVV10.", "cells": "The film is modelled by 6 periodic cells, with no surface, which were chosen from 8 for a low energy and a wide gap. First the learned potential PET-MAD-S 1.6 quenched them from the melt at a median of about 60 K/ps, with springs to keep hot anions from pairing. r²SCAN, in an earlier build of our DFT code, then aged each by keeping whichever of over 100 local disturbances lowered it, and r²SCAN+rVV10 relaxed it to zero stress. This record uses 3 of them, with their atoms relaxed again in VASP.", "atoms_in_a_cell": {"In": 42, "O": 63}, "check_against_measurements": "These reactions missed our check against the literature, which is thin, and covers only H₂O and H₂ at Si–O, Ge–O, Si–Si and Si–N. With zero-point energies, r²SCAN+rVV10's lowest energies of reaction were 0.5 to 1.6 eV under four measured enthalpies, in silica, a sodium silicate and amorphous silicon, with one sign right. That mean error of 1.1 eV, or 530% of their size, misses both our first mark of 35% and the looser 0.3 eV that replaced it. Looking afterwards, we found each measured value between our lowest and typical ones, so these quickly made cells' most strained bonds are probably weaker than those that such measurements see. Only two of three measured orders were right, as H₂ came out harder to free from silicon than from its nitride. Two barriers met their mark of 25% on average, which says little: H₂'s release from silicon was 36% too high, and SiO₂'s typical barrier for H₂O matched a value that a model only extrapolates from the growth of cracks.", "known_errors": "In 14 such reactions of small molecules, all four functionals put the top too low against CCSD(T), by 0.16 to 0.23 eV on average (12 to 18%). So their agreement doesn't bound the error, and a rate may be 10³ to 10⁴ times too high at 25 °C, though tunnelling would raise the true one. Their energies of reaction were 0.03 to 0.05 eV off (4 to 8%). At 26 bonds in films, none of them a sulphide or selenide, our second DFT code agreed in r²SCAN+rVV10 to about 0.01 eV (1 to 2%). So did a 2×2×2 mesh, but for In₂O₃ and silicon's Si–Si, where it was 0.05 to 0.08 eV higher (3 to 13%). The search can miss the molecule's lowest pose near a bond, which leaves a barrier too low. The rest is by the learned potential. In a cell twice as wide, tops moved by 0.05 eV on average (3%) and products by 0.08 eV (13%), mostly down. The choice of random bonds leaves a typical value unsure by about 0.2 eV (11% of a top, and 27% of an energy of reaction), and a lowest value depends on these cells' few most strained bonds. The search is less sure in a film with a metal. In three of six such cases, twice the effort found a top or products 0.3 to 0.4 eV lower (about half the lowest values' mean size). It moved medians by up to 0.4 eV (45% of their mean size) for H₂O, and by up to 1.9 eV (160%) for HBr in Al₂O₃, so a large molecule's typical values in a dense film mean little.", "definitions": "The molecule H–Y splits across one of the film's bonds M–X, to give M–Y and X–H. Here M is In, X is O, and Y is the molecule's Cl. At a metal, Y usually ends among several cations, of which M is only one and needn't be the nearest, so a film's different bonds can give much the same products. Energies over the free gas include the strain of making room in a cell of fixed volume, which a surface would spare, and which can outweigh the bonds' own energies in a dense film or for a large molecule. The molecule reacts alone, inside the film. A second molecule, a surface, a charge or a radical can lower the barrier greatly. Other reactions, as where H goes to an atom that isn't bonded to M, weren't searched, and may be easier or end lower. These products too may lie lower once they have moved further apart. The top is the path's highest saddle, and the barrier counts from the lowest minimum found before it, which is usually the intact molecule near the bond or bound to M. Its way through the film to that minimum isn't included, and may be the slower step. The potential also proposed other forms of the molecule and of the products near the path's two ends, and the ways between those and the path weren't followed. The energy of reaction is that of the products' lowest form found. Where the film relaxed lower once the gas was taken away, energies count from that. Rates are for one bond, by harmonic transition-state theory, with no tunnelling or back reaction. Only the molecule, M, X and X's own H vibrate, none more softly than 60 cm⁻¹. A prefactor goes with the barrier as given, and so holds the zero-point term. The rate at 1 bar is the rate once there times the chance that a molecule is there, in equilibrium with an ideal gas, and free energies have each gas at 1 bar. The film needn't last at these temperatures.", "search": "The cells have 700 such bonds. The potential searched 24 at random, and 24 more whose tops or products were their cell's lowest in a quicker look at the rest. At the random ones it found the molecule falling apart once it was put there at 19 and products that didn't last at 5. Those counts aren't DFT's.", "summary_eV": {"the lowest top over the free gas": {"note": "Of the 5 bonds studied, the molecule falls apart from a start with the bond already open at 4 and falls apart with no barrier once it's put there at 1. The lowest start from which it falls apart lies about 1.8 eV over the free gas, in r²SCAN+rVV10."}, "the barrier at the bond with the lowest top": {"note": "Of the 5 bonds studied, the molecule falls apart from a start with the bond already open at 4 and falls apart with no barrier once it's put there at 1."}, "the lowest energy of reaction": {"r²SCAN+rVV10": -0.66, "r²SCAN": -0.26, "rev-vdW-DF2": -0.19, "PBE0-D3(BJ)": -0.81, "note": "M and X stay bonded."}, "a typical top over the free gas": {"note": "Of the 2 typical bonds studied, the molecule falls apart from a start with the bond already open at 2."}, "a typical barrier": {"note": "None is given at a metal, where it would mostly measure dragging a bound molecule from another cation to a crowded bond."}, "a typical energy of reaction": {"r²SCAN+rVV10": 1.15, "r²SCAN": 1.53, "rev-vdW-DF2": 1.66, "PBE0-D3(BJ)": 0.83, "note": "It's over 2 bonds. A doubt at one of them: With the gas taken from the path's start, the film relaxes to a form 0.21 eV over its first, so energies over the bare film may be too high by as much."}}, "methods_agree_on": {"the sign of the lowest energy of reaction": true, "the sign of a typical energy of reaction": true, "the order of their energies of reaction": true}, "bonds": [{"cell": 1, "atoms_M_and_X": [19, 99], "chosen_for": "being typical", "outcome": "With the bond already open, the molecule falls apart. It was let go from a structure that the potential had relaxed with the molecule held together, which is no minimum, and which r²SCAN+rVV10 at 400 eV puts about 3.2 eV over the free gas. The products' lowest form is 0.66 eV under the path's own end.", "over_the_free_gas_and_the_bare_film_eV": {"products": {"r²SCAN+rVV10": 0.99, "r²SCAN": 1.39, "rev-vdW-DF2": 1.46, "PBE0-D3(BJ)": 0.83}}, "r²SCAN+rVV10": {"zero-point_energies_to_add_eV": {"products": 0.18}, "bare_film": {"M's_neighbours_Å": "O 2.09, O 2.10, O 2.16, O 2.22, O 2.27", "X's_neighbours_Å": "In 2.04, In 2.20, In 2.26, In 2.27", "angles_at_X_from_M_degrees": [89, 92, 115], "distances_Å": {"M–X": 2.27}, "Bader_charges": {"M": 1.91, "X": -1.26}, "gap_at_Γ_eV": {"r²SCAN+rVV10": 1.13, "PBE0-D3(BJ)": 2.84}}, "products": {"distances_Å": {"M–X": 3.83, "M–Y": 2.7, "Y–H": 3.64, "X–H": 0.99}, "Bader_charges": {"M": 1.89, "X": -1.3, "Y": -0.67, "H": 0.61}, "Y's_neighbours_Å": "In 2.64, In 2.67, In 2.70, In 2.82", "other_bonds_changed": {"made": {"In–O": 2, "In–Cl(Y)": 3}, "parted": {"In–O": 3}}, "gap_at_Γ_eV": {"r²SCAN+rVV10": 1.15, "PBE0-D3(BJ)": 2.87}}, "atoms_about_M_in_the_products_Å": "In(M) 0.00 0.00 0.00; O -1.22 -0.94 -1.34; O 1.13 1.73 -0.22; O -0.59 0.82 1.90; O -0.32 -1.88 1.08; O -1.60 1.79 -0.84; Cl(Y) 2.61 -0.61 0.38; O 1.46 -2.50 -1.50; In 0.54 -0.45 3.30; In 1.36 -3.13 0.63; O 2.07 1.02 2.78; O(X) 1.98 -2.08 2.54; In 3.33 -1.47 -2.05; In 3.57 -0.54 2.84; H(H) 1.88 -2.84 3.17; O -0.33 -2.23 4.10; O 0.38 -4.69 1.83; O 5.05 -1.48 -0.80; O 3.25 -4.18 1.03; O 2.12 -0.90 4.96; O 2.13 -4.28 4.12; In 1.28 -2.87 5.50; O 4.62 -2.15 3.80; In 4.03 -4.06 3.02", "rates": {"25 °C": {"free_energy_of_reaction_eV": 1.62}, "400 °C": {"free_energy_of_reaction_eV": 2.23}, "900 °C": {"free_energy_of_reaction_eV": 3.03}}}}, {"cell": 1, "atoms_M_and_X": [24, 53], "chosen_for": "low products", "outcome": "Once put beside the bond, the molecule falls apart with no barrier. It was let go from a structure that the potential had relaxed with the molecule held together, which is no minimum, and which r²SCAN+rVV10 at 400 eV puts about 1.9 eV over the free gas. The products' lowest form is 0.83 eV under the path's own end. M and X stay bonded in the products.", "over_the_free_gas_and_the_bare_film_eV": {"products": {"r²SCAN+rVV10": -0.66, "r²SCAN": -0.26, "rev-vdW-DF2": -0.19, "PBE0-D3(BJ)": -0.81}}, "r²SCAN+rVV10": {"zero-point_energies_to_add_eV": {"products": 0.17}, "bare_film": {"M's_neighbours_Å": "O 2.02, O 2.04, O 2.21, O 2.21, O 2.26", "X's_neighbours_Å": "In 2.02, In 2.09, In 2.16", "angles_at_X_from_M_degrees": [91, 119], "distances_Å": {"M–X": 2.02}, "Bader_charges": {"M": 1.89, "X": -1.24}, "gap_at_Γ_eV": {"r²SCAN+rVV10": 1.13, "PBE0-D3(BJ)": 2.84}}, "products": {"distances_Å": {"M–X": 2.23, "M–Y": 2.78, "Y–H": 3.52, "X–H": 1.0}, "Bader_charges": {"M": 1.92, "X": -1.33, "Y": -0.68, "H": 0.64}, "Y's_neighbours_Å": "In 2.45, In 2.68, In 2.78, In 3.01", "other_bonds_changed": {"made": {"In–Cl(Y)": 2, "In–O": 2}, "parted": {"In–O": 5}}, "gap_at_Γ_eV": {"r²SCAN+rVV10": 1.24, "PBE0-D3(BJ)": 2.97}}, "atoms_about_M_in_the_products_Å": "In(M) 0.00 0.00 0.00; O -1.69 -1.15 0.06; O 1.05 1.54 -1.04; O -0.96 1.12 1.60; O 1.14 -1.25 -1.38; O(X) 1.98 -0.02 1.02; O -1.80 1.35 -1.13; H(H) 2.09 0.89 1.40; Cl(Y) 0.15 -2.01 1.91; In 2.84 0.22 -1.06; In 1.17 3.30 0.23; O 1.88 2.47 2.00; In 0.14 1.93 3.20; In 3.36 -1.67 1.76; O -1.11 -0.76 3.97; O 3.82 1.90 -0.24; O 2.49 -3.46 0.78; O 4.38 -0.88 0.01; O 1.65 0.82 4.21; In 0.93 -1.21 4.35; In 0.65 -4.41 1.78; O 4.51 -0.07 2.71; In 3.56 1.65 3.51", "rates": {"25 °C": {"free_energy_of_reaction_eV": -0.04}, "400 °C": {"free_energy_of_reaction_eV": 0.59}, "900 °C": {"free_energy_of_reaction_eV": 1.4}}}}, {"cell": 1, "atoms_M_and_X": [42, 75], "chosen_for": "being typical", "outcome": "With the bond already open, the molecule falls apart. It was let go from a structure that the potential had relaxed with the molecule held together, which is no minimum, and which r²SCAN+rVV10 at 400 eV puts about 3.4 eV over the free gas. ", "over_the_free_gas_and_the_bare_film_eV": {"products": {"r²SCAN+rVV10": 1.31, "r²SCAN": 1.66, "rev-vdW-DF2": 1.86, "PBE0-D3(BJ)": 0.83}}, "r²SCAN+rVV10": {"zero-point_energies_to_add_eV": {"products": 0.19}, "bare_film": {"M's_neighbours_Å": "O 2.13, O 2.16, O 2.21, O 2.22, O 2.24, O 2.28", "X's_neighbours_Å": "In 2.23, In 2.24, In 2.31, In 2.57", "angles_at_X_from_M_degrees": [90, 110, 167], "distances_Å": {"M–X": 2.24}, "Bader_charges": {"M": 1.9, "X": -1.32}, "gap_at_Γ_eV": {"r²SCAN+rVV10": 1.13, "PBE0-D3(BJ)": 2.84}}, "products": {"distances_Å": {"M–X": 3.33, "M–Y": 2.43, "Y–H": 2.0, "X–H": 0.97}, "Bader_charges": {"M": 1.87, "X": -1.3, "Y": -0.65, "H": 0.59}, "Y's_neighbours_Å": "In 2.43, In 2.53, In 2.71, In 2.77", "other_bonds_changed": {"made": {"In–O": 4, "In–O(X)": 1, "In–Cl(Y)": 3, "In(M)–O": 1}, "parted": {"In–O": 4, "In–O(X)": 2, "In(M)–O": 1}}, "gap_at_Γ_eV": {"r²SCAN+rVV10": 1.23, "PBE0-D3(BJ)": 2.96}}, "atoms_about_M_in_the_products_Å": "In(M) 0.00 0.00 0.00; O 1.11 0.01 -1.72; O -1.33 -1.49 -0.67; O -0.70 1.51 1.35; O -1.30 1.13 -1.42; O 2.02 0.38 1.10; Cl(Y) 0.30 -1.64 1.77; H(H) 1.82 -1.99 0.51; In -0.94 2.81 -0.37; O(X) 2.07 -2.60 -0.20; In -0.03 -3.27 -1.18; O -2.42 -1.10 2.36; In 2.66 -1.28 -2.01; O 1.02 -0.07 3.84; In 2.75 -1.12 2.78; O -0.94 -3.98 0.68; O 1.44 -3.02 -2.64; In -1.01 -1.06 4.14; In 0.43 -4.09 2.39; O 2.58 -3.20 2.81; O -0.54 -3.06 3.97; In 3.25 -4.18 0.85", "rates": {"25 °C": {"free_energy_of_reaction_eV": 1.96}, "400 °C": {"free_energy_of_reaction_eV": 2.6}, "900 °C": {"free_energy_of_reaction_eV": 3.42}}}, "doubts": ["Some of these results are doubtful; see the notes after them."], "notes_on_the_results": {"doubts": ["With the gas taken from the path's start, the film relaxes to a form 0.21 eV over its first, so energies over the bare film may be too high by as much."]}}, {"cell": 2, "atoms_M_and_X": [30, 92], "chosen_for": "a low top", "outcome": "With the bond already open, the molecule falls apart. It was let go from a structure that the potential had relaxed with the molecule held together, which is no minimum, and which r²SCAN+rVV10 at 400 eV puts about 1.9 eV over the free gas. The products' lowest form is 0.44 eV under the path's own end.", "over_the_free_gas_and_the_bare_film_eV": {"products": {"r²SCAN+rVV10": -0.15, "r²SCAN": 0.23, "rev-vdW-DF2": 0.4, "PBE0-D3(BJ)": -0.36}}, "r²SCAN+rVV10": {"zero-point_energies_to_add_eV": {"products": 0.18}, "bare_film": {"M's_neighbours_Å": "O 2.05, O 2.10, O 2.12, O 2.19, O 2.21", "X's_neighbours_Å": "In 2.21, In 2.21, In 2.23, In 2.32", "angles_at_X_from_M_degrees": [91, 97, 155], "distances_Å": {"M–X": 2.21}, "Bader_charges": {"M": 1.89, "X": -1.31}, "gap_at_Γ_eV": {"r²SCAN+rVV10": 1.03, "PBE0-D3(BJ)": 2.79}}, "products": {"distances_Å": {"M–X": 4.61, "M–Y": 2.68, "Y–H": 3.76, "X–H": 0.98}, "Bader_charges": {"M": 1.92, "X": -1.3, "Y": -0.67, "H": 0.62}, "Y's_neighbours_Å": "In 2.57, In 2.68, In 2.75, In 2.82", "other_bonds_changed": {"made": {"In–O": 8, "In–Cl(Y)": 3, "In–O(X)": 1, "In(M)–O": 1}, "parted": {"In–O": 6, "In–O(X)": 1}}, "gap_at_Γ_eV": {"r²SCAN+rVV10": 1.23, "PBE0-D3(BJ)": 2.96}}, "atoms_about_M_in_the_products_Å": "In(M) 0.00 0.00 0.00; O -0.85 -0.01 -1.88; O -0.69 -2.02 -0.25; O -0.66 1.82 0.94; O 2.04 -0.68 -0.19; O -0.32 -0.76 2.05; Cl(Y) 1.22 1.90 -1.44; In 1.15 -2.66 0.68; In -1.10 1.61 -3.01; In -1.50 3.55 0.00; O -2.42 2.86 -1.92; In 3.62 2.45 -0.72; O(X) -0.04 4.38 -1.44; O 0.05 4.46 1.37; O -0.55 3.43 -3.93; In 1.39 4.10 -3.09; O 3.41 3.16 -2.69; In 1.52 5.26 0.04; H(H) -0.40 5.29 -1.53; O -2.47 5.39 -0.67; In -2.44 4.41 -3.43; O 2.53 5.44 -1.81; O 0.35 6.83 -0.77; In -1.65 7.19 0.07; O -2.20 6.45 -3.63; In 1.57 7.28 -2.51", "rates": {"25 °C": {"free_energy_of_reaction_eV": 0.47}, "400 °C": {"free_energy_of_reaction_eV": 1.07}, "900 °C": {"free_energy_of_reaction_eV": 1.85}}}, "doubts": ["Some of these results are doubtful; see the notes after them."], "notes_on_the_results": {"doubts": ["With the gas taken from the path's start, the film relaxes to a form 0.25 eV over its first, so energies over the bare film may be too high by as much."]}}, {"cell": 3, "atoms_M_and_X": [3, 91], "chosen_for": "a low top", "outcome": "With the bond already open, the molecule falls apart. It was let go from a structure that the potential had relaxed with the molecule held together, which is no minimum, and which r²SCAN+rVV10 at 400 eV puts about 1.8 eV over the free gas. ", "over_the_free_gas_and_the_bare_film_eV": {"products": {"r²SCAN+rVV10": -0.13, "r²SCAN": 0.28, "rev-vdW-DF2": 0.23, "PBE0-D3(BJ)": -0.32}}, "r²SCAN+rVV10": {"zero-point_energies_to_add_eV": {"products": 0.18}, "bare_film": {"M's_neighbours_Å": "O 2.11, O 2.12, O 2.13, O 2.24, O 2.30, O 2.33", "X's_neighbours_Å": "In 2.10, In 2.14, In 2.33, In 2.38", "angles_at_X_from_M_degrees": [105, 120, 134], "distances_Å": {"M–X": 2.33}, "Bader_charges": {"M": 1.94, "X": -1.29}, "gap_at_Γ_eV": {"r²SCAN+rVV10": 1.18, "PBE0-D3(BJ)": 2.91}}, "products": {"distances_Å": {"M–X": 3.83, "M–Y": 2.7, "Y–H": 2.06, "X–H": 0.98}, "Bader_charges": {"M": 1.92, "X": -1.27, "Y": -0.7, "H": 0.6}, "Y's_neighbours_Å": "In 2.65, In 2.70, In 2.74, In 2.90", "other_bonds_changed": {"made": {"In–Cl(Y)": 2, "In–O": 12}, "parted": {"In–O": 9}}, "gap_at_Γ_eV": {"r²SCAN+rVV10": 1.17, "PBE0-D3(BJ)": 2.9}}, "atoms_about_M_in_the_products_Å": "In(M) 0.00 0.00 0.00; O -1.69 -0.20 1.17; O 1.88 -0.85 0.20; O 0.09 0.17 -2.09; O -0.47 -2.05 -0.53; O -0.46 2.16 0.12; Cl(Y) 0.95 1.17 2.24; H(H) 1.56 -0.79 2.43; In -1.67 1.96 1.98; In 3.56 0.31 0.56; O(X) 2.05 -1.54 2.84; In 2.60 -2.68 1.10; O -1.47 0.79 3.71; O 1.11 -3.96 1.87; O 3.77 0.94 2.59; In 0.69 -2.94 3.75; In 2.86 2.86 2.93; In 0.32 0.67 5.03; O 2.17 1.77 4.60; In 3.36 -0.15 4.39; O 1.59 -0.93 5.36; O 4.80 -1.43 3.25; O 2.37 -3.82 4.74", "rates": {"25 °C": {"free_energy_of_reaction_eV": 0.51}, "400 °C": {"free_energy_of_reaction_eV": 1.13}, "900 °C": {"free_energy_of_reaction_eV": 1.94}}}, "doubts": ["Some of these results are doubtful; see the notes after them."], "notes_on_the_results": {"doubts": ["With the gas taken from the path's start, the film relaxes to a form 0.34 eV over its first, so energies over the bare film may be too high by as much."]}}, {"cell": 3, "atoms_M_and_X": [17, 70], "chosen_for": "a low top", "no_result": "r²SCAN+rVV10 gave no result here. The products didn't come to rest."}, {"cell": 3, "atoms_M_and_X": [27, 76], "chosen_for": "being typical", "no_result": "r²SCAN+rVV10 gave no result here. The products didn't come to rest."}, {"cell": 3, "atoms_M_and_X": [35, 75], "chosen_for": "being typical", "no_result": "r²SCAN+rVV10 gave no result here. The products didn't come to rest."}], "run_times": ["r²SCAN+rVV10 relaxation of the film alone, in VASP, 3 runs (105 atoms): 476 to 621 s each on 16 vCPUs (Intel Xeon).", "a search for the reaction's paths with the learned potential PET-MAD and D3(BJ), 3 runs (107 atoms): 5,087 to 6,919 s each on 8 vCPUs (AMD EPYC).", "r²SCAN+rVV10 search for the saddle and its two sides, in VASP, with the learned potential PET-MAD choosing the steps, 8 runs (107 atoms): 1,019 to 12,864 s each on 16 vCPUs (AMD EPYC, Intel Xeon).", "r²SCAN+rVV10 relaxation of the products, in VASP, with the learned potential PET-MAD choosing the steps, 8 runs (107 atoms): 450 to 1,137 s each on 16 vCPUs (AMD EPYC).", "r²SCAN+rVV10 relaxation of the film once the gas is taken out, in VASP, with the learned potential PET-MAD choosing the steps, 5 runs (105 atoms): 3,231 to 7,562 s each on 16 vCPUs (AMD EPYC, Intel Xeon).", "single points in r²SCAN+rVV10, then rev-vdW-DF2, then r²SCAN, then PBE0-D3(BJ), in VASP, 9 runs (2 to 107 atoms): 176 to 12,641 s each on 16 vCPUs (AMD EPYC, Intel Xeon).", "r²SCAN+rVV10 vibrations of the reacting atoms, by finite differences, in VASP, 10 runs (105 to 107 atoms): 1,550 to 5,368 s each on 16 vCPUs (AMD EPYC, Intel Xeon).", "r²SCAN+rVV10 single points with no spin, opposed spins and as a triplet, in VASP, 5 runs (107 atoms): 2,426 to 3,099 s each on 16 vCPUs (AMD EPYC, Intel Xeon).", "r²SCAN+rVV10 relaxation and vibrations of the free gas, in VASP (2 atoms): 303 s on 16 vCPUs (Intel Xeon)."]}